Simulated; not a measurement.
{"formula": "Ti6BBi2", "space_group": "P-62m", "property": "relaxed structure and formation energy", "method": {"name": "r²SCAN", "program": "dft", "known_error": "On compounds other than oxides and halides in our tests, it missed measured formation enthalpies by 0.06 eV per atom and volumes by 1.6% on average. Its competing phases and elements may have used one too. Put on one zero, their energies agreed within 0.13 meV per atom in nine of ten, but about one magnetic run in fifty ended in another state."}, "notes": ["A learned potential took the relaxation's first steps, and DFT finished it. No distortion of lower symmetry was looked for, except any that an order of spins or orbitals brings, so the crystal may be unstable against one.", "The values with spin–orbit coupling rest on a further run, with no atom moved. All the others leave it out. In our tests on four compounds of Pb, formation energies lay 0.12 eV per atom below measured enthalpies on average without the coupling, and 0.03 below with it.", "The hull is built from a list of measured and predicted phases of these elements, in the same method. Most of those were relaxed by a learned potential and then loosely by DFT, which in a few left the potential's cell as it was.", "In our tests the cohesive energies of 22 transition metals missed by 0.4 eV per atom on average, and a compound carries its elements' errors in proportion.", "Without spin–orbit coupling, which lowers free atoms of Tl, Pb, Bi and Po, the cohesive energy is too high.", "The states at the Fermi level are averaged over about 0.1 eV.", "A label such as Ti1 counts that element's sites, in the structure's order.", "The formation energy is relative to ω-Ti (lower in r²SCAN than its usual form), α-rhombohedral B and rhombohedral Bi.", "Our list of phases has no other structure of this formula, so none was compared."], "structure": {"cell": {"a": 7.121, "c": 3.588}, "sites": [["Ti", "3f", 0.3623, 0, 0], ["Ti", "3g", 0.7827, 0, 0.5], ["B", "1a", 0, 0, 0], ["Bi", "2d", "1/3", "2/3", 0.5]], "relaxed_in": "r²SCAN", "before_relaxation": {"source": "a guess, made by putting other elements into another crystal's structure, and relaxing or resizing it with learned potentials", "space_group": "P-62m", "cell": {"a": 7.153, "c": 3.56}, "sites": [["Ti", "3f", 0.3602, 0, 0], ["Ti", "3g", 0.7815, 0, 0.5], ["B", "1a", 0, 0, 0], ["Bi", "2d", "1/3", "2/3", 0.5]]}}, "values": {"formation_energy_eV_per_atom": -0.369, "energy_above_hull_meV_per_atom": 0, "cohesive_energy_eV_per_atom": 4.69, "band_gap_eV": 0.0, "states_at_fermi_level_per_eV_per_atom": 0.34, "unenhanced_sommerfeld_coefficient_mJ_per_K2_per_mol_of_atoms": 0.79, "density_g_per_cm3": 7.55, "volume_Å3_per_atom": 17.51, "magnetic_order": "none", "formation_energy_with_spin_orbit_eV_per_atom": -0.349, "band_gap_with_spin_orbit_eV": 0.0, "states_at_fermi_level_with_spin_orbit_per_eV_per_atom": 0.31, "dimensions_of_bonding": 3, "is_polar": false, "nearest_neighbours_Å": {"Ti–B": 2.37, "Ti–Bi": 2.88}, "neighbours": {"Ti1": "1 B at 2.58 Å, 8 Ti (4 at 2.88, 2 at 3.49 and 2 at 3.59 Å) and 4 Bi at 2.90 Å", "Ti2": "2 B at 2.37 Å (98° apart), 10 Ti (6 at 2.68 to 2.88 and 4 at 3.49 to 3.59 Å) and 2 Bi at 2.88 Å", "B": "9 Ti (6 at 2.37 and 3 at 2.58 Å) [BTi₉ tricapped trigonal prism]", "Bi": "9 Ti (3 at 2.88 and 6 at 2.90 Å)"}, "shortest_distances_of_other_pairs_Å": {"Bi–Bi": 3.59}, "lowest_mixture_of_other_formulas": [{"formula": "Ti3Bi", "space_group": "C2/m", "share_of_atoms": 0.444, "formation_energy_eV_per_atom": -0.189, "structure_is_from": "our own calculations"}, {"formula": "Ti2Bi", "space_group": "I4/mmm", "share_of_atoms": 0.333, "formation_energy_eV_per_atom": -0.248, "structure_is_from": "the Materials Project"}, {"formula": "TiB", "space_group": "Pnma", "share_of_atoms": 0.222, "formation_energy_eV_per_atom": -0.893, "structure_is_from": "the Materials Project"}], "energy_above_that_mixture_meV_per_atom": -4}, "notes_on_the_results": {"notes": ["The relaxed crystal is itself among the listed phases, one built by analogy with a form of Ti₆Bi₂P.", "No lower state came from starting with parallel or opposed spins."]}, "run_times": {"relaxation_and_ground_state": ["The learned potential PET-MAD, first guess at the structure, which DFT may not use (9 atoms): 16 s on 4 vCPUs (AMD EPYC).", "r²SCAN single point, 9 runs: from 7 s (9 atoms, 250 k-points, light settings) to 33 s (18 atoms, 5×5×5 k-mesh, spin-polarised, light settings) on 4 vCPUs (AMD EPYC), summing to 2.5 min.", "r²SCAN single point, 3 runs (18 atoms, 180 k-points, spin-polarised, light settings): 29 to 38 s each on 16 vCPUs (AMD EPYC), summing to 1.7 min.", "r²SCAN relaxation (9 atoms, 297 k-points, 6 steps): 31 s on 4 vCPUs (AMD EPYC).", "r²SCAN single point with band energies (9 atoms, 396 k-points, bands at 132 k-points): 21 s on 16 vCPUs (AMD EPYC).", "r²SCAN single point with density of states (9 atoms, 128 k-points, 1,024-point k-mesh for the density of states): 18 s on 4 vCPUs (AMD EPYC).", "r²SCAN+SOC single point with density of states (9 atoms, 128 k-points, 1,024-point k-mesh for the density of states): 26 s on 16 vCPUs (AMD EPYC).", "Together these used 54 vCPU-minutes."]}}